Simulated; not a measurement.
{"formula": "CuMgF5", "space_group": "P2_1/c", "property": "band gap", "method": {"name": "HSE06, without phonons or spin–orbit coupling", "program": "dft", "known_error": "In our tests on 44 magnetic insulators of 3d metals, HSE06 missed the measured gap, mostly an edge of absorption, by 0.7 eV on average, and was usually too wide."}, "notes": ["HSE06's band edges were sought on its k-mesh, at points where the ground state's bands lie at or near their edges, and where its own levels pointed to a narrower gap. So a place that symmetry doesn't fix is usually taken from those bands, and is only rough.", "Excitations within a partly filled d shell can absorb light far below this gap.", "Coordinates of k are in the reciprocal axes of the conventional cell.", "The remaining notes are on the crystal's structure and ground state.", "r²SCAN can choose the wrong magnetic order, or give one to a crystal that really has none."], "values": {"band_gap_eV": 3.72, "gap_type": "direct", "valence_top_at": "near k = (0.11, 0, 0.44)", "conduction_bottom_at": "near k = (0.11, 0, 0.44)", "least_direct_gap_eV": 3.72}, "structure": {"cell": {"a": 4.993, "b": 9.486, "c": 7.134, "beta": 109.5}, "sites": [["Cu", "4e", 0.102, 0.2436, 0.3875], ["Mg", "4e", 0.4746, 0.0127, 0.7571], ["F", "4e", 0.1272, 0.5913, 0.2164], ["F", "4e", 0.138, 0.1871, 0.648], ["F", "4e", 0.2133, 0.6423, 0.653], ["F", "4e", 0.3527, 0.1057, -0.0057], ["F", "4e", 0.4105, 0.1172, 0.4259]], "relaxed_in": "r²SCAN", "starting_structure": "a calculated one from the Materials Project"}, "ground_state": {"method": "r²SCAN", "program": "dft", "energy_above_hull_meV_per_atom": 61, "band_gap_eV": 1.71, "magnetic_order": "antiferromagnetic"}, "notes_on_the_results": {"notes": ["The conduction bands are as low at the zone-boundary point k = (0, 0, 0.5), to within 0.01 eV."]}, "run_times": {"this_property": ["HSE06 single point with band energies (28 atoms, 24 k-points, bands at 6 k-points, spin-polarised): 2.4 min on 16 vCPUs (Intel Xeon)."]}}